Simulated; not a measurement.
{"material": "amorphous SiO₂/largely crystalline HfO₂ with an oxide layer of 75% Tl and 25% La", "family": "dipole layers between amorphous silica and largely crystalline hafnia", "design": {"dopant": "Tl", "codopant": "La", "share": 25}, "added_cations_1e14_per_cm2": {"La": 1.81, "Tl": 5.44}, "method": "Learned potentials made this structure. NEP89 quenched the two films, and PET-MAD relaxed them, and then, with every mass set to 25 u, melted the middle of the stack at 5000 K, held it at 3200 K for 4.5 ps, cooled it to 1400 K in 9 ps and then to 100 K, and relaxed it. r²SCAN at 500 eV (PAW, Γ point, dipole correction) then relaxed it for up to 12 steps, towards 0.12 eV/Å. Atoms tagged 0 stayed where the potentials put them, and those tagged 2 moved as one body. The undoped stacks' and crystalline oxides' values were calculated beforehand in the DFT code, with the same PAW files. A threshold shift is the vacuum step of a blank, which is the same stack with a layer of HfO₂, less this stack's.", "check_against_measurements": "This method missed its check: for six elements, differences between mean shifts were 0.32 V off, where 0.25 was allowed and predicting no change gives 0.44. That supports a large change's direction, and not its size. The other quantities are unchecked. No measured shift was compared for Tl.", "limits": "There is no silicon channel, gate metal or fixed charge, and the layer was put at the interface by hand. The potentials have no explicit long-range electrostatics. PET-MAD's energies favour large dipoles more than r²SCAN's do, so it probably exaggerates differences between layers. The slab's free faces can set its gap. The melt's height is fixed by an assumed volume for each oxide, which the added thickness mostly repeats.", "note": "This is one small glass. Its step scatters from glass to glass by 0.6 to 1.2 V, depending on the layer, so only the mean of many is a prediction. A state's shares are as the DFT code divides it among the atoms, and another division would give other shares.", "zero_of_the_shifts": "The blank only adds HfO₂ to HfO₂, which should shift nothing, yet its vacuum step lies 0.26 ± 0.05 V from that of the stack with no layer, for an unknown cause. So the zero of these shifts is unsure by about that much, and those from the blank were mostly more negative than the measured ones.", "threshold_shift_of_all_cells_V": {"mean": -1.09, "standard_error": 0.087, "cells": 125, "mean_from_the_stack_with_no_layer": -0.82}, "r2SCAN": {"vacuum_step_hafnia_less_silica_eV": -0.086, "slab_gap_eV": 3.334, "highest_filled_state_shares": {"O": 0.65, "Si": 0.01, "Hf": 0.02, "Tl": 0.31, "La": 0.01}, "lowest_empty_state_shares": {"O": 0.36, "Si": 0.01, "Hf": 0.08, "Tl": 0.51, "La": 0.04}, "threshold_shift_V": -1.18, "largest_force_left_eV_per_angstrom": 0.046, "dopants": {"La": {"effective_coordination_number": 5.72, "oxygen_bond_angstrom": 2.442, "share_of_its_oxygens_on_Si": 0.33, "share_of_its_oxygens_on_Hf": 0.67}, "Tl": {"effective_coordination_number": 3.09, "oxygen_bond_angstrom": 2.565, "share_of_its_oxygens_on_Si": 0.39, "share_of_its_oxygens_on_Hf": 0.61}}, "Si_O_Si_bridges": 46, "oxygens_on_one_Si": 4, "O_O_bonds": 0}, "structure_from_the_learned_potentials": {"cell_angstrom": [10.5, 10.5, 29.0], "elements": "O O Si O O O O O O Si Si O Si Si Si O O O Si O O O Si O O O Si Si O O Si O O O Si O Si O O Si O O O O O Si O Si O Si Si O O Si Si Si O O O O O Si O O O O Si Si O O O O Hf O O Hf Hf O O Hf O O O Hf O O O O O O O O O Hf O O O Hf Hf O O Hf O Hf O O Hf O Hf O Hf O O O Hf O Hf Hf O O O O O Hf Hf O Hf Hf Hf Hf O O O O O O Hf O O O O Hf O O Tl Tl Tl Tl O O La La O Tl O O O Tl", "tags": "01111011100000101111101111100001011011100010001001100011011011101101010121122121111122211211222211222111122221212111122222112112111111221122222211111111111111", "positions_angstrom": [[4.499, 5.243, 7.959], [1.751, 2.342, 9.804], [5.129, 4.375, 12.086], [8.064, 10.077, 14.129], [2.673, 8.231, 11.601], [5.368, 9.921, 7.789], [6.175, 5.553, 12.588], [9.269, 0.537, 9.522], [9.991, 6.551, 10.654], [0.792, 3.009, 8.61], [7.914, 2.068, 6.335], [8.447, 5.785, 8.469], [2.76, 0.124, 5.595], [0.438, 2.083, 5.825], [8.704, 6.808, 9.673], [2.792, 8.955, 5.182], [0.674, 5.748, 13.032], [8.799, 8.349, 9.114], [10.227, 6.754, 12.286], [7.398, 6.662, 10.607], [0.495, 9.215, 10.19], [0.823, 3.657, 5.44], [3.379, 7.884, 10.189], [5.938, 1.142, 9.784], [8.647, 9.492, 11.494], [7.937, 2.32, 10.979], [1.504, 1.749, 11.344], [3.788, 9.513, 7.982], [1.086, 4.467, 7.891], [6.609, 2.054, 5.33], [2.963, 7.455, 6.012], [2.694, 6.482, 9.611], [4.731, 3.863, 5.705], [5.714, 2.88, 11.901], [4.195, 5.795, 9.461], [4.02, 1.155, 5.176], [3.268, 2.807, 13.726], [0.335, 8.312, 12.582], [4.881, 7.225, 10.017], [8.201, 5.135, 7.012], [9.337, 1.757, 5.582], [6.716, 5.608, 6.443], [10.39, 1.877, 11.556], [8.079, 3.522, 7.039], [2.84, 0.066, 7.214], [6.01, 0.874, 8.205], [4.513, 4.706, 10.614], [5.057, 2.26, 5.863], [9.622, 5.495, 6.241], [9.333, 1.953, 10.32], [6.485, 1.656, 11.218], [3.342, 8.028, 7.489], [1.396, 0.926, 5.135], [5.08, 5.308, 6.43], [1.325, 9.157, 11.583], [7.202, 6.762, 12.194], [7.493, 1.018, 7.526], [1.808, 0.196, 11.806], [2.376, 3.015, 15.066], [1.676, 6.366, 6.029], [4.086, 4.207, 13.316], [7.545, 9.689, 12.685], [9.83, 3.116, 9.32], [4.261, 6.503, 5.632], [3.408, 9.38, 9.542], [8.675, 6.64, 12.899], [0.707, 5.04, 6.379], [9.406, 9.52, 10.057], [0.707, 1.94, 7.407], [2.284, 2.655, 12.398], [5.08, 1.998, 7.476], [6.514, 0.366, 12.184], [9.062, 4.683, 22.326], [5.584, 10.26, 20.258], [5.494, 9.961, 16.185], [3.81, 2.096, 23.432], [7.31, 2.097, 23.434], [0.374, 4.914, 18.192], [5.56, 6.045, 23.807], [2.047, 8.961, 18.34], [2.032, 10.204, 20.12], [9.016, 7.428, 20.012], [2.045, 7.448, 19.887], [9.07, 8.862, 18.604], [0.306, 8.82, 22.05], [9.063, 3.241, 23.856], [3.81, 8.819, 22.047], [3.734, 4.9, 18.156], [7.279, 4.702, 18.187], [3.814, 6.097, 21.848], [5.675, 2.66, 16.548], [0.509, 2.4, 18.112], [7.305, 8.818, 22.049], [9.055, 9.932, 22.333], [7.308, 6.099, 21.848], [9.056, 0.797, 23.806], [2.056, 4.952, 20.21], [0.298, 6.333, 19.704], [5.558, 9.935, 22.336], [7.315, 3.569, 22.04], [2.059, 3.238, 23.85], [0.317, 1.065, 19.733], [3.586, 2.358, 18.168], [5.421, 3.654, 18.216], [9.069, 4.919, 20.125], [0.311, 6.099, 21.847], [5.563, 4.685, 22.325], [5.559, 0.8, 23.813], [0.307, 7.342, 23.436], [0.185, 10.22, 18.243], [3.809, 7.343, 23.436], [3.594, 7.599, 17.927], [9.054, 8.487, 23.861], [5.528, 4.948, 20.146], [9.204, 3.63, 18.32], [3.829, 10.138, 18.285], [7.276, 6.221, 19.656], [0.309, 2.096, 23.43], [2.058, 6.043, 23.803], [3.813, 3.567, 22.038], [2.059, 0.796, 23.803], [0.306, 0.848, 21.847], [5.764, 2.17, 19.494], [7.271, 0.828, 19.759], [7.305, 7.343, 23.437], [0.228, 7.716, 18.099], [2.046, 3.628, 18.697], [2.058, 9.93, 22.331], [5.496, 8.421, 17.561], [3.815, 6.377, 19.656], [5.576, 7.419, 19.514], [9.041, 10.137, 20.239], [8.644, 2.675, 16.705], [2.064, 9.5, 16.355], [3.816, 0.848, 21.849], [2.058, 8.486, 23.859], [3.853, 0.968, 19.75], [8.931, 2.143, 19.652], [7.306, 0.849, 21.85], [0.311, 3.568, 22.036], [5.556, 8.49, 23.865], [2.062, 4.682, 22.325], [9.059, 6.045, 23.805], [5.561, 3.243, 23.851], [0.392, 7.975, 15.384], [10.462, 3.796, 14.033], [0.128, 1.052, 15.954], [3.289, 5.981, 15.764], [7.522, 7.637, 17.922], [4.193, 1.522, 13.998], [3.606, 0.959, 16.172], [7.207, 1.059, 15.842], [5.478, 7.121, 16.098], [4.49, 8.733, 14.13], [6.673, 8.245, 12.673], [2.044, 2.216, 20.13], [7.631, 10.354, 18.015], [7.562, 5.995, 15.786]]}, "structure_after_r2SCAN": {"cell_angstrom": [10.5, 10.5, 29.0], "elements": "O O Si O O O O O O Si Si O Si Si Si O O O Si O O O Si O O O Si Si O O Si O O O Si O Si O O Si O O O O O Si O Si O Si Si O O Si Si Si O O O O O Si O O O O Si Si O O O O Hf O O Hf Hf O O Hf O O O Hf O O O O O O O O O Hf O O O Hf Hf O O Hf O Hf O O Hf O Hf O Hf O O O Hf O Hf Hf O O O O O Hf Hf O Hf Hf Hf Hf O O O O O O Hf O O O O Hf O O Tl Tl Tl Tl O O La La O Tl O O O Tl", "tags": "01111011100000101111101111100001011011100010001001100011011011101101010121122121111122211211222211222111122221212111122222112112111111221122222211111111111111", "positions_angstrom": [[4.499, 5.243, 7.959], [1.729, 2.284, 9.764], [4.999, 4.38, 12.08], [7.72, 10.004, 14.223], [2.505, 8.169, 11.522], [5.368, 9.921, 7.789], [6.039, 5.564, 12.543], [9.166, 0.578, 9.593], [9.89, 6.605, 10.615], [0.792, 3.009, 8.61], [7.914, 2.068, 6.335], [8.447, 5.785, 8.469], [2.76, 0.124, 5.595], [0.438, 2.083, 5.825], [8.598, 6.844, 9.659], [2.792, 8.955, 5.182], [0.551, 5.656, 12.895], [8.622, 8.409, 9.155], [10.109, 6.724, 12.248], [7.285, 6.629, 10.562], [0.343, 9.219, 10.203], [0.823, 3.657, 5.44], [3.274, 7.868, 10.143], [5.951, 1.156, 9.777], [8.532, 9.532, 11.576], [7.909, 2.37, 11.038], [1.493, 1.711, 11.313], [3.788, 9.513, 7.982], [1.086, 4.467, 7.891], [6.609, 2.054, 5.33], [2.963, 7.455, 6.012], [2.611, 6.475, 9.514], [4.731, 3.863, 5.705], [5.63, 2.903, 11.88], [4.115, 5.784, 9.449], [4.02, 1.155, 5.176], [3.16, 2.812, 13.697], [0.217, 8.271, 12.595], [4.779, 7.208, 10.031], [8.201, 5.135, 7.012], [9.337, 1.757, 5.582], [6.716, 5.608, 6.443], [10.394, 1.938, 11.578], [8.079, 3.522, 7.039], [2.84, 0.066, 7.214], [6.01, 0.874, 8.205], [4.366, 4.689, 10.607], [5.057, 2.26, 5.863], [9.622, 5.495, 6.241], [9.308, 2.003, 10.367], [6.447, 1.7, 11.221], [3.342, 8.028, 7.489], [1.396, 0.926, 5.135], [5.08, 5.308, 6.43], [1.185, 9.118, 11.581], [7.078, 6.757, 12.149], [7.493, 1.018, 7.526], [1.697, 0.147, 11.816], [2.022, 2.976, 14.829], [1.676, 6.366, 6.029], [4.003, 4.209, 13.347], [7.354, 9.673, 12.713], [9.824, 3.122, 9.321], [4.261, 6.503, 5.632], [3.366, 9.38, 9.531], [8.551, 6.622, 12.845], [0.707, 5.04, 6.379], [9.258, 9.555, 10.117], [0.707, 1.94, 7.407], [2.441, 2.574, 12.236], [5.08, 1.998, 7.476], [6.408, 0.423, 12.208], [8.029, 4.601, 22.247], [4.533, 10.163, 20.184], [4.535, 9.901, 16.074], [2.778, 2.015, 23.352], [6.278, 2.015, 23.354], [-0.653, 4.842, 18.103], [4.527, 5.964, 23.727], [1.04, 8.886, 18.265], [1.003, 10.133, 20.005], [8.014, 7.362, 19.96], [1.035, 7.377, 19.805], [8.047, 8.785, 18.546], [-0.726, 8.738, 21.971], [8.03, 3.159, 23.776], [2.777, 8.737, 21.968], [2.712, 4.843, 18.108], [6.261, 4.61, 18.11], [2.782, 6.016, 21.769], [4.753, 2.562, 16.62], [-0.522, 2.344, 18.069], [6.272, 8.736, 21.969], [8.022, 9.85, 22.254], [6.276, 6.017, 21.769], [8.023, 0.716, 23.727], [1.021, 4.891, 20.141], [-0.715, 6.258, 19.622], [4.525, 9.854, 22.257], [6.282, 3.487, 21.961], [1.027, 3.157, 23.77], [-0.73, 0.986, 19.645], [2.545, 2.285, 18.079], [4.386, 3.584, 18.226], [8.051, 4.835, 20.03], [-0.722, 6.018, 21.767], [4.53, 4.604, 22.246], [4.526, 0.719, 23.733], [-0.726, 7.26, 23.357], [-0.87, 10.165, 18.131], [2.776, 7.262, 23.357], [2.642, 7.578, 17.899], [8.022, 8.405, 23.781], [4.515, 4.877, 20.071], [8.174, 3.545, 18.208], [2.868, 10.094, 18.192], [6.284, 6.139, 19.592], [-0.724, 2.014, 23.351], [1.025, 5.962, 23.723], [2.78, 3.486, 21.959], [1.026, 0.715, 23.724], [-0.726, 0.767, 21.768], [4.69, 2.095, 19.507], [6.208, 0.736, 19.686], [6.272, 7.261, 23.358], [-0.772, 7.654, 18.032], [1.019, 3.559, 18.654], [1.025, 9.849, 22.252], [4.568, 8.45, 17.583], [2.814, 6.324, 19.598], [4.592, 7.353, 19.487], [8.014, 10.076, 20.157], [7.68, 2.569, 16.544], [1.137, 9.439, 16.292], [2.783, 0.767, 21.77], [1.025, 8.404, 23.78], [2.824, 0.908, 19.679], [7.854, 2.051, 19.498], [6.273, 0.767, 21.77], [-0.722, 3.487, 21.957], [4.523, 8.408, 23.786], [1.029, 4.601, 22.246], [8.026, 5.964, 23.725], [4.528, 3.161, 23.772], [-0.705, 8.195, 15.307], [10.268, 3.957, 14.191], [-0.87, 1.153, 15.839], [2.314, 6.104, 15.805], [6.542, 7.502, 17.88], [4.082, 1.558, 14.131], [2.653, 0.846, 16.1], [6.113, 1.116, 15.528], [4.543, 7.124, 16.106], [4.093, 8.48, 14.062], [6.517, 8.232, 12.598], [1.011, 2.147, 20.071], [6.461, 10.143, 18.001], [6.601, 5.936, 15.802]]}, "run_times": ["melt and quench of 2 cells with the learned potential PET-MAD, 64 runs (158 atoms): 2,806 to 4,915 s each on 4 vCPUs (AMD EPYC, Intel Xeon).", "r²SCAN relaxation, 125 runs (158 atoms): 82 to 870 s each on 16 vCPUs (AMD EPYC, Intel Xeon).", "HSE06 single point, 4 runs (158 atoms): 416 to 994 s each on 16 vCPUs (AMD EPYC, Intel Xeon)."]}